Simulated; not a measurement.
{"formula": "MgTe", "space_group": "P6_3/mmc", "property": "dielectric response", "method": {"name": "r²SCAN perturbation theory for the field, and r²SCAN+rVV10 finite displacements for the vibrations, at 0 K", "program": "dft", "known_error": "In our tests against measurements, in r²SCAN, electronic permittivities of main-group and closed-shell compounds were typically 4% too high (65 crystals), and static ones under 20 were 4% off (85, mostly measured at room temperature)."}, "notes": ["In our tests on crystals that have gaps under 1.5 eV and no Pb or Bi, the electronic permittivity was up to 40% off.", "The indices and the reflectance, at normal incidence, hold well below the gap and above the vibrations, and the polarisability is by Clausius and Mossotti's relation. A single permittivity is a mean over directions, and the single index and the reflectance follow from the mean electronic permittivity. The principal indices are listed lowest first, and the birefringence is their spread.", "Tensors have x along a and y in the plane of a and b, and a Born tensor is that of the atom at its site's listed position, with a row for each direction of the field.", "The listed frequencies are harmonic, at Γ and transverse, with each degenerate set given once. Stability away from Γ wasn't calculated.", "The values leave out spin–orbit coupling.", "The remaining notes are on the crystal's structure and ground state.", "The gap in r²SCAN+rVV10 is typically 20 to 30% too narrow, by our tests.", "With spin–orbit coupling a gap in r²SCAN+rVV10 is usually too narrow, so it needn't be nearer the real one than the gap without."], "caution": "The crystal's structure or ground state is in some doubt; see the notes after the results.", "structure": {"cell": {"a": 4.192, "c": 6.837}, "sites": [["Mg", "2a", 0, 0, 0], ["Te", "2c", "1/3", "2/3", 0.25]], "relaxed_in": "r²SCAN+rVV10", "starting_structure": "a calculated one from the Open Quantum Materials Database"}, "values": {"static_permittivity": 17.6, "electronic_permittivity": 7.59, "ionic_permittivity": 9.97, "refractive_index": 2.75, "principal_refractive_indices": [2.75, 2.75, 2.764], "birefringence": 0.014, "reflectance_below_the_gap": 0.218, "electronic_polarisability_Å3_per_formula_unit": 8.53, "static_permittivity_tensor": [[16.4, 0, 0], [0, 16.4, 0], [0, 0, 19.8]], "electronic_permittivity_tensor": [[7.56, 0, 0], [0, 7.56, 0], [0, 0, 7.64]], "born_charges_e": [{"site": "Mg", "mean": 2.55, "tensor": [[2.53, 0, 0], [0, 2.53, 0], [0, 0, 2.58]]}, {"site": "Te", "mean": -2.55, "tensor": [[-2.53, 0, 0], [0, -2.53, 0], [0, 0, -2.58]]}], "infrared_active_frequencies_cm-1": [160, 182], "permittivity_that_each_adds": [4.05, 5.92], "other_optical_frequencies_cm-1": [95, 126, 146, 311], "highest_polar_longitudinal_frequency_cm-1": 269}, "measured": ["Measured on MgTe (β, wurtzite, P63mc): static permittivity 6.1.", "Measured on MgTe (phase not stated): zone-centre LO phonon 292 cm⁻¹ (300 K, Raman spectroscopy)."], "ground_state": {"method": "r²SCAN+rVV10", "program": "dft", "energy_above_hull_meV_per_atom": 23, "magnetic_order": "none"}, "notes_on_the_results": {"notes": ["Of the 9.97 that the ions add to the mean permittivity, 5.92 comes from the vibration at 182 cm⁻¹ (kinetic energy 84% Mg and 16% Te) and 4.05 from that at 160 cm⁻¹ (84% Mg and 16% Te). The polar vibrations' mean frequency, weighted by what each adds and taken over inverse squares, is 172 cm⁻¹.", "The lowest optical vibration's kinetic energy is 100% Te, and the highest one's 100% Mg.", "The structure's symmetry forbids piezoelectricity.", "The remaining notes are on the crystal's structure and ground state.", "The crystal lies 23 meV per atom above another structure of this formula, a measured one (COD 1538744) in space group P6_3mc."]}, "run_times": {"this_property": ["r²SCAN+rVV10 finite-difference Γ-point phonons with their ground state (4 atoms, 196 k-points): 46 s on 4 vCPUs (AMD EPYC).", "r²SCAN DFPT permittivity and Born charges with their ground state (4 atoms, 196 k-points, 256-point k-mesh for the field's response in a reduced basis): 53 s on 4 vCPUs (AMD EPYC).", "Together these used 6.6 vCPU-minutes."]}}